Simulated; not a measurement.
{"material": "amorphous Hf₆₀Al₁₆Zr₁₆La₈ oxide", "nominal_atomic_percent": {"Al": 5.56, "Hf": 20.83, "La": 2.78, "O": 65.28, "Zr": 5.56}, "how_its_cells_were_made": "The learned potential PET-MAD-S 1.6 cooled 6 melts of about 99 atoms (starting temperature 4100 to 4500 K) at 91 to 99 K/ps, with its pressure corrected to DFT's, to 45% of their starting temperature, and then to 300 K in a few ps. VASP, in r²SCAN+rVV10 without spin, then relaxed each glass's atoms and volume at 0 K. Springs kept the hot anions from pairing. So fast a quench leaves more disorder than a real glass has, and the composition may really crystallise or unmix.", "cell": "Number 5 of 6. One cell's values scatter about the glass's.", "atoms_in_the_cell": {"Al": 6, "Hf": 20, "La": 2, "O": 64, "Zr": 6}, "structure": {"method": "A learned potential's quench, last relaxed in r²SCAN+rVV10 by our DFT code.", "cubic_cell_side_angstrom": 10.765, "positions_angstrom": {"Al": [[10.64, 6.05, 6.96], [4.82, 0.58, 6.39], [1.54, 8.76, 2.4], [2.43, 7.56, 7.07], [6.91, 1.72, 8.31], [9.23, 5.18, 4.29]], "Hf": [[6.95, 3.36, 5.7], [3.15, 7.19, 4.24], [10.28, 10.58, 1.86], [8.08, 10.22, 10.17], [5.69, 5.32, 3.41], [10.1, 2.78, 6.85], [3.42, 2.08, 9.01], [8.68, 9.87, 6.89], [0.29, 1.02, 9.1], [2.48, 1.24, 1.25], [2.32, 9.01, 10.06], [4.63, 2.09, 3.47], [6.07, 2.47, 0.43], [7.31, 6.38, 7.81], [8.2, 7.89, 1.92], [10.11, 7.49, 9.55], [3.44, 4.38, 1.37], [10.24, 8.1, 4.22], [6.39, 8.65, 5.08], [10.52, 2.66, 3.4]], "La": [[2.65, 3.73, 6.0], [1.43, 10.73, 5.95]], "O": [[7.45, 5.0, 4.2], [1.53, 10.0, 1.11], [2.77, 6.15, 6.0], [9.08, 3.44, 5.08], [6.0, 9.47, 3.18], [7.7, 1.54, 10.06], [9.25, 1.06, 3.2], [3.73, 0.4, 2.56], [3.49, 3.68, 7.99], [8.08, 2.79, 7.39], [8.37, 8.05, 10.68], [5.2, 9.6, 6.34], [8.22, 10.06, 1.58], [1.54, 1.82, 7.6], [10.08, 2.89, 9.02], [4.64, 5.19, 10.76], [3.66, 10.62, 10.59], [9.98, 0.2, 10.68], [0.61, 2.12, 5.12], [8.3, 8.62, 3.86], [5.97, 1.83, 6.72], [1.71, 1.8, 10.22], [0.69, 9.8, 3.64], [9.93, 0.72, 7.25], [5.22, 7.07, 4.53], [0.98, 7.69, 10.66], [3.74, 1.29, 5.19], [4.24, 8.17, 0.05], [7.46, 3.75, 0.8], [1.73, 5.03, 0.78], [2.84, 2.85, 2.7], [3.35, 8.36, 8.35], [9.24, 6.41, 2.89], [7.5, 10.49, 5.33], [7.63, 8.04, 6.55], [5.34, 3.67, 2.19], [0.11, 4.62, 3.63], [6.57, 5.03, 6.71], [3.88, 2.57, 0.34], [5.97, 7.63, 8.7], [1.24, 10.03, 8.78], [0.86, 7.21, 7.83], [10.05, 3.72, 1.42], [3.64, 5.63, 2.98], [7.05, 10.59, 8.28], [9.32, 6.2, 8.12], [9.82, 5.86, 0.02], [10.27, 8.49, 1.99], [0.7, 1.47, 2.12], [2.44, 8.6, 5.62], [7.27, 5.52, 9.63], [10.25, 9.17, 5.9], [6.6, 1.97, 4.12], [6.17, 9.72, 10.64], [1.22, 7.15, 3.25], [0.44, 4.43, 6.83], [6.0, 1.0, 1.82], [3.3, 8.55, 2.65], [9.91, 6.42, 5.41], [4.0, 0.39, 7.95], [9.25, 9.2, 8.73], [5.49, 2.25, 9.26], [6.48, 6.75, 1.83], [4.98, 3.86, 4.75]], "Zr": [[9.0, 4.01, 10.44], [5.83, 6.65, 10.6], [0.18, 5.6, 1.75], [7.39, 0.3, 3.33], [5.08, 9.48, 8.83], [4.75, 9.7, 1.52]]}}, "density": {"method": "The volume that VASP's r²SCAN+rVV10 gave after the learned potential's quench.", "known_error": "It was 4% from the measured density (root mean square) in 45 oxide glasses and dense films.", "g_per_cm3": 7.43}, "thermal_conductivity": {"method": "Calculated by the harmonic theory of Allen and Feldman, in r²SCAN+rVV10 without spin, by our plane-wave PAW DFT code. That relaxed the cell's atoms again at its volume, to 0.003 eV/Å, and found its force constants by perturbation theory, at 500 eV and Γ. They were interpolated to 4×4×4 wavevectors, with the long-ranged forces of the Born charges. A mode's diffusivity sums its couplings to the others by the heat flux, and we gave that sum's delta function a Gaussian's standard deviation of 1.2 meV, which is four spacings of the lower half of the modes. The modes have Bose–Einstein statistics, and the structure is frozen at every temperature. Anharmonicity, the long free paths of sound waves, any electrons' heat and a film's interfaces are left out.", "known_error": "It usually reads low, and it failed its check on films. For about 55 bulk oxide glasses at room temperature, it gave a median 0.8 of the measured value, and 0.65 to 1.1 for eight in ten. About a quarter of those were measured as diffusivities, which we multiplied by our own heat capacities. For 19 oxide and nitride films the median was 0.8 too, but that range was 0.5 to 1.6, and it predicted the changes between one laboratory's films no better than assuming none. In–Zn and In–Ga–Zn oxides read 0.45 to 0.75, and no oxide of Hf or Zr could be checked. Other temperatures are nearly unchecked, and the cold values can be much lower still, as Si₃N₄'s was at 100 K.", "at_300_k_w_per_m_k": 0.804, "along_x_y_and_z_at_300_k_w_per_m_k": [0.817, 0.773, 0.823], "by_temperature_w_per_m_k": {"100 K": 0.392, "150 K": 0.541, "200 K": 0.656, "250 K": 0.742, "300 K": 0.804, "400 K": 0.883, "500 K": 0.928, "600 K": 0.955}}, "dielectric_response": {"method": "Perturbation theory in r²SCAN+rVV10 by our DFT code, on a shifted 2×2×2 mesh, with the ions' part from the harmonic modes at Γ. One soft mode can dominate that part in a cell.", "known_error": "These weren't themselves checked against measurements. In 356 oxide cells both constants were a median 2% above those of a method in VASP, whose static constant erred by about 25% against measured oxides. That one was 1.6 to 1.8 times too high for five of nine films with much La or Zr, and only 0.4 to 0.6 of the four highest measured constants, those of Nb₂O₅, SrTa₂O₆, LaLuO₃ and a bismuth borate.", "electronic_dielectric_constant": 4.08, "static_dielectric_constant": 19.1, "mean_born_charges_e": {"Al": 2.9, "Hf": 4.91, "La": 4.25, "O": -2.41, "Zr": 5.01}}, "run_times": ["r²SCAN+rVV10 relaxation, perturbation theory with a field and Allen–Feldman sums in our DFT code (98 atoms): 708 s on 16 vCPUs (AMD EPYC)."]}